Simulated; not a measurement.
{"formula": "Ba5Ag2AuO", "space_group": "Cmc2_1", "property": "orbital make-up of the electronic states", "method": {"name": "r²SCAN, with Löwdin's projections of the states", "program": "our DFT code", "known_error": "In our tests on 61 crystals, our DFT code and VASP agreed within 0.05 eV on a centre and 1 point on a share nine times in ten, but another choice of orbitals often changes a share by 10 to 60% of itself, and typically moves a centre by 0.1 eV, or by 0.3 for an early metal's d and 0.7 for a metal's p."}, "notes": ["Our DFT code projects the states on free atoms' orbitals, made orthogonal by Löwdin's method, and our own script averages over energy, so counts and shares are approximate.", "A shell's centre is the mean energy of the middle 80% of its filled states, over all its element's atoms, and its marks are the means around their 10% and 90% points. Its count includes its share of the bonds, so a formally empty shell has one too.", "What a shell has below the lowest energy that is counted, as in the 2s bands of N, O and F, is left out, so its count can be short.", "Energies are from the Fermi level, and states are counted down to −12 eV, or −17 for Ba 5p. A shell may have gaps between its marks, so its centre is a mean and needn't be a level. Weight in a distant band can pull a mark far out, and the centre too.", "Densities of states are of both spins, and are converged to about 5%, except beside narrow peaks and in dips. Those at the Fermi level are averaged over about 0.1 eV, so beside a steep edge they take in its tail.", "The rest of the states lies in shells that aren't named, such as most elements' outer s, or in no orbital, as between the atoms. Most metals' empty p shells aren't projected on, so their neighbours' counts and shares take in part of that weight.", "The empty d shell of Ba is projected on for the shares, and not for the counts.", "The d shell of Ba is wide enough to take in part of the neighbours' states, so its weight at the Fermi level can be too high.", "These states are calculated without spin–orbit coupling, which would split Au 5d and Ba 5p."], "values": {"filled_shells": {"Ba 5p": {"electrons_per_atom": 5.9, "centre_eV": -14.34, "lower_mark_eV": -14.6, "upper_mark_eV": -13.8}, "Ag 4d": {"electrons_per_atom": 9.9, "centre_eV": -4.87, "lower_mark_eV": -5.0, "upper_mark_eV": -4.8}, "Au 5d": {"electrons_per_atom": 9.8, "centre_eV": -4.88, "lower_mark_eV": -5.0, "upper_mark_eV": -4.8}, "O 2p": {"electrons_per_atom": 5.3, "centre_eV": -3.71, "lower_mark_eV": -4.0, "upper_mark_eV": -3.4}}, "states_at_the_fermi_level_per_eV_per_atom": 0.63, "mean_states_per_eV_per_atom_in_ranges_from_the_fermi_level": {"−1.5 to 0 eV": 0.37, "−0.3 to 0 eV": 0.49, "0 to 0.3 eV": 0.75, "0 to 1.5 eV": 1.06}, "shares_at_the_fermi_level_percent": {"Ba 5d": 65, "O 2p": 1, "Ag 4d": 1, "the rest": 33}, "states_at_the_fermi_level_per_eV_per_atom_of_its_element": {"Ba 5d": 0.74, "Ag 4d": 0.016, "Au 5d": 0.018, "O 2p": 0.069}}, "structure": {"cell": {"a": 4.627, "b": 20.4, "c": 14.388}, "sites": [["Ba", "4a", 0, 0.0083, 0], ["Ba", "4a", 0, 0.1574, 0.2565], ["Ba", "4a", 0, 0.1673, 0.6179], ["Ba", "4a", 0, 0.2074, 0.9307], ["Ba", "4a", 0, 0.4749, 0.2246], ["Ag", "4a", 0, 0.3693, 0.5783], ["Ag", "4a", 0, 0.3857, 0.9261], ["Au", "4a", 0, 0.3155, 0.2794], ["O", "4a", 0, 0.0451, 0.65]], "relaxed_in": "r²SCAN", "starting_structure": "a calculated one from the Alexandria database"}, "ground_state": {"method": "r²SCAN", "program": "our DFT code", "energy_above_hull_meV_per_atom": 47, "magnetic_order": "none"}, "notes_on_the_results": {"notes": ["Within 1.5 eV of the Fermi level the density of states, per eV and atom and averaged over about 0.1 eV, is highest (1.31) at +1.15 eV. Unaveraged, it is under 0.002, as in a gap or a very light band, from about −2.17 to −1.17 eV."]}, "run_times": {"this_property": ["Our DFT code, r²SCAN single point with density of states, 2 runs (18 atoms, 192 k-points, 1,125-point k-mesh for the density of states): 6.6 to 9.5 min each on 16 vCPUs (Intel Xeon).", "Of these, the runs added for the analysis of the shells (methods run: r²SCAN) used 2.5 vCPU-hours.", "Of these, the runs added for the analysis of the Fermi level (methods run: r²SCAN) used 1.8 vCPU-hours.", "A calculation may also rest on runs that weren't added for it."]}}